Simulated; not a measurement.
{"formula": "Sc2SnTe4", "space_group": "C2/m", "property": "electric field gradients and quadrupole couplings", "method": {"name": "r²SCAN+rVV10", "program": "dft", "known_error": "In our tests on 74 crystals, 83 quadrupole couplings of various elements lay typically 10% from the measured ones, and within 25% four times in five, though small ones can be far off."}, "notes": ["The gradients are for atoms at rest. Vzz is the tensor's principal value of largest size. A coupling is the size of eQVzz/h, for the isotope's tabulated quadrupole moment Q (Stone, IAEA, INDC(NDS)-0833, 2021). A site's number counts its element's sites in the structure's order.", "Spin–orbit coupling is left out, which can move the gradients at and beside Sn and Te. In our tests it moved some heavy elements' by next to nothing, and Bi's in Bi₂Se₃ by over half."], "caution": "The crystal's structure or ground state is in some doubt; see the notes after the results.", "structure": {"cell": {"a": 16.125, "b": 4.199, "c": 7.226, "beta": 114.55}, "sites": [["Sc", "4i", 0.259, 0, 0.278], ["Sn", "2a", 0, 0, 0], ["Te", "4i", 0.129, 0, 0.4681], ["Te", "4i", 0.3565, 0, 0.0145]], "relaxed_in": "r²SCAN+rVV10", "starting_structure": "a calculated one from the Alexandria database"}, "values": {"sites": {"Sc": {"Vzz_1e21_V_per_m2": -0.38, "asymmetry": 0.46, "Vzz_axis": "along a", "isotope": "45Sc", "quadrupole_coupling_size_MHz": 2.05, "highest_NQR_line_MHz": 0.429}, "Sn": {"Vzz_1e21_V_per_m2": 1.14, "asymmetry": 0.26}, "Te1": {"Vzz_1e21_V_per_m2": 11.5, "asymmetry": 0.35}, "Te2": {"Vzz_1e21_V_per_m2": -13.3, "asymmetry": 0.32}}}, "ground_state": {"method": "r²SCAN+rVV10", "program": "dft", "energy_above_hull_meV_per_atom": 44, "magnetic_order": "none"}, "notes_on_the_results": {"notes": ["The remaining notes are on the crystal's structure and ground state.", "In r²SCAN+rVV10, a gap as narrow as this crystal's is often half the real one, or less."]}, "run_times": {"this_property": ["r²SCAN+rVV10 single point with electric field gradients, 2 runs (7 atoms): 21 s (1,800 k-points) and 22 s (972 k-points) on 16 vCPUs (AMD EPYC)."]}}